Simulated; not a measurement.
{"formula": "ScSb3Te6", "space_group": "R-3m", "property": "point defect", "of": {"defect": "interstitial Te"}, "method": {"name": "HSE06 supercell at one k-point, with the atoms relaxed from where r²SCAN+rVV10 left them after a search in PBEsol, and corrected for its size, with r²SCAN+rVV10's changes of energy in a larger supercell of 120 atoms", "program": "VASP 6.6.1, with our DFT code for the band gap and the permittivities, and pydefect 0.10.1 for the correction", "known_error": "This sort of defect wasn't checked systematically, but donors' levels deeper than 0.1 eV were 0.3 eV from measured ones on average, and anion vacancies' 0.5 eV; those tests had no larger supercell and no relaxation in the hybrid."}, "notes": ["Charges from +4 to −2 were calculated, in a supercell of 60 atoms whose images lie 11.5 Å apart. There, at one mean-value k-point, away from Γ, VASP relaxed 53 defect structures with PBEsol, and then, with r²SCAN+rVV10, the best at each charge that the defect held. A relaxation stops, often at its first step in the second functional, once it is predicted to gain under 4 meV more in the first or 8 meV in the second, and that gain is counted. One that runs out of steps may have up to 50 meV left. The size correction (after Kumagai and Oba) uses a static permittivity of 17 to 76 by axis.", "Each charge's spin was chosen in PBEsol, at a k-point that splits degenerate levels, so a higher one may be the true one. Only its likeliest places were calculated, so a lower one may have been missed. Only the nearest neighbours are listed, so longer bonds may be left out.", "The remaining notes are on the crystal's structure and ground state.", "Without spin–orbit coupling, a narrow gap in r²SCAN+rVV10 of a compound of Sb, Te, Hg or Tl can be too wide as well as too narrow."], "caution": "Some of these results are doubtful; see the notes after them.", "structure": {"cell": {"a": 8.486, "c": 31.159}, "sites": [["Sc", "6c", 0, 0, 0.3897], ["Sb", "18h", 0.166, 0.834, 0.9348], ["Te", "3a", 0, 0, 0], ["Te", "6c", 0, 0, 0.2133], ["Te", "9e", 0.5, 0, 0], ["Te", "18h", 0.1575, 0.8425, 0.5524]], "relaxed_in": "r²SCAN+rVV10", "starting_structure": "an ordered model of a disordered alloy, made by putting other elements into a structure from the Materials Project or the Crystallography Open Database and relaxing it with the learned potential PET-OMat"}, "values": {"host_band_gap_eV": 1.02, "stable_charges": [4, 0], "further_charges_may_be_stable": true, "transition_levels": [{"charges": "+4/0", "above_valence_band_eV": 0.26, "below_conduction_band_eV": 0.76}]}, "ground_state": {"method": "r²SCAN+rVV10", "program": "our DFT code", "energy_above_hull_meV_per_atom": 8, "magnetic_order": "none"}, "notes_on_the_results": {"notes": ["VASP then relaxed the perfect cell and seven of the defect's structures in HSE06, on the same lattice but without dispersion forces. The perfect cell's atoms moved by up to 0.07 Å, which gained 0.12 eV, and the defect's structures were given the same moves beforehand. The valence-band top is the perfect cell's highest level, moved by r²SCAN's step from its k-point to the true top. The gap of 1.02 eV is HSE06's by our DFT code on r²SCAN's structure, plus the 0.04 eV by which relaxing widened it at the cell's k-point. These values leave out spin–orbit coupling, which narrows the ground state's gap by 0.08 eV.", "With r²SCAN+rVV10, VASP also relaxed the states that are stable or nearly so in a larger supercell, of 120 atoms whose images lie 16.6 Å apart, and corrected them likewise. That changed their energies by +0.47 eV at +4, +0.32 eV at +3, +0.12 eV at +2, +0.03 eV at +1 and +0.09 eV at 0. HSE06 wasn't run in that cell, and its energies at those charges are given the same changes.", "As the Fermi level rises through the gap, the defect's charge goes from +4 to 0. (+4/0) lies 0.26 eV above the valence-band top and 0.76 eV below the conduction-band bottom. It takes more than one electron at once (negative U), and there the charge +3 lies 0.16 eV higher, +2 lies 0.05 eV higher and +1 lies 0.07 eV higher. No negative state was found to be stable in the gap (though the crossing (0/−2) lies only 0.17 eV inside the conduction band).", "Counting from the valence-band top, the study from r²SCAN+rVV10's energies, in HSE06's gap of 0.98 eV on r²SCAN's structure, has (+4/0) at 0.21 eV.", "At a charge of 0, it has 2 Te at 2.72 to 3.15 Å, 1 Sb at 2.86 Å and 1 Sc at 2.97 Å, and one Te atom has moved 1.4 Å away from it. At a charge of +4, it has 6 Te at 2.96 to 2.99 Å.", "At a charge of +2 it can rearrange, but the best such structure that was found misses being stable by 0.05 eV where it comes nearest: it has 3 Te at 2.72 to 3.17 Å and 1 Sb at 3.00 Å, and one Te atom has moved 0.9 Å away from it.", "The defect's own relaxation in HSE06 gained 0.05 eV at +4, 0.05 eV at +3, 0.08 eV at +2, 0.02 eV at +1, 0.02 eV at 0, 1.31 eV at −1 and 0.08 eV at −2.", "The following capture's numbers are only for information, and aren't settled, since one of its two states isn't counted as stable. At a charge of +4 the defect can capture an electron from the conduction-band bottom, which frees 0.60 eV. The atoms then move, by 2.9 amu^½ Å in mass-weighted distance, and give 0.15 eV to phonons, so the emission peaks at 0.45 eV. By the forces that set off that motion, the phonons' mean energy is 14 meV, and so the Huang–Rhys factor is 11. That makes the band 0.11 eV wide at half its height in the cold, and 0.21 eV at 300 K. The two states' parabolas cross 0.33 eV up, which is the classical barrier to capture without light. Any error in HSE06's gap passes into these energies. This capture is at the level (+4/+3), 0.42 eV above the valence-band top and 0.60 eV below the conduction-band bottom. That isn't among the levels above, since the state at a charge of +3 misses being stable by 0.16 eV where it comes nearest. In that state, with one unpaired electron and 33% of the atoms' spin on one Te, it has 6 Te at 2.95 to 3.10 Å and 2 Sc at 3.58 Å.", "That near the valence-band top, and at so high a charge, (+4/0) may not lie in the gap at all, given the error of the correction for the cell's size. The search stops at a charge of +4, though the defect has more electrons to lose. So a level may be missing where the Fermi level is low."]}, "run_times": {"this_property": ["Our DFT code, r²SCAN single point (20 atoms, 16 k-points): 10 s on 4 vCPUs (AMD EPYC).", "Our DFT code, r²SCAN single point (20 atoms, 108 k-points): 12 s on 16 vCPUs (AMD EPYC).", "Our DFT code, r²SCAN single point with band energies, 2 runs (20 atoms, 49 k-points): 12 s (bands at 19 k-points) and 15 s (bands at 39 k-points) on 16 vCPUs (AMD EPYC).", "Our DFT code, r²SCAN single point with band energies (20 atoms, 36 k-points, bands at 4 k-points): 14 s on 4 vCPUs (AMD EPYC).", "Our DFT code, HSE06 single point with band energies (20 atoms, 25 k-points, bands at 4 k-points): 2.4 min on 32 vCPUs (AMD EPYC).", "Our DFT code, r²SCAN DFPT Γ-point phonons, permittivity and Born charges with their ground state (20 atoms, 49 k-points, 196-point k-mesh for the density and further k-points of its own for the field's response): 9.3 min on 16 vCPUs (AMD EPYC).", "pydefect, finite-size charge corrections, 59 runs: 2 to 4 s each on 4 vCPUs, summing to 2.3 min.", "Its runs, timed or not, include those on the perfect crystal, and the semilocal search for the defect's structures."]}}